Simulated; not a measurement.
{"formula": "PdPtSbO6", "space_group": "C2/c", "property": "effective masses", "method": {"name": "r²SCAN without spin–orbit coupling or phonons, as the bare bands' conductivity masses, averaged over each edge's carriers at 300 K", "program": "The DFT code and BoltzTraP2 26.3.1", "known_error": "Our tests don't cover masses that fail their checks, or that are from a gap under 0.1 eV."}, "notes": ["Carrier masses, by BoltzTraP2 on the DFT code's bands in r²SCAN without spin–orbit coupling, whose gap is 0.08 eV. They are averaged over the carriers in all of a band edge's valleys at 300 K, with one relaxation time. The figures in these notes are only a guide, and aren't given as values.", "The remaining notes are on the crystal's structure and ground state.", "r²SCAN can choose the wrong magnetic order, or give one to a crystal that really has none."], "caution": "Some of these results are doubtful; see the notes after them.", "values": {"electron_mass_mₑ": null, "hole_mass_mₑ": null}, "structure": {"cell": {"a": 5.27, "b": 8.842, "c": 8.816, "beta": 92.99}, "sites": [["Pd", "4a", 0, 0, 0], ["Pt", "4e", 0, 0.329, 0.25], ["Sb", "4e", 0, 0.6632, 0.25], ["O", "8f", 0.1411, 0.4968, 0.1304], ["O", "8f", 0.1678, 0.1778, 0.6292], ["O", "8f", 0.1697, 0.1716, 0.1255]], "relaxed_in": "r²SCAN", "starting_structure": "a calculated one from the Alexandria database"}, "ground_state": {"method": "r²SCAN", "program": "dft", "energy_above_hull_meV_per_atom": 62, "magnetic_order": "antiferromagnetic"}, "notes_on_the_results": {"notes": ["Electrons: 0.49 mₑ at 8° from [101], 0.91 along b and 2.73 at 20° from [10−1], with a harmonic mean of 0.86. Their density-of-states mass, with all bands and valleys, is 1.11 mₑ. At the edge's own wavevector, the next band of its spin lies 0.59 eV higher. Among the states within 0.1 eV of the edge, that vertical distance falls to about 0.50 eV.", "Holes: 1.86 mₑ at 2° from a, 1.92 along b and 2.29 at 2° from the normal to the ab plane, with a harmonic mean of 2.01. Their density-of-states mass, with all bands and valleys, is 2.77 mₑ. At the edge's own wavevector, the next band of its spin lies 0.03 eV lower. Among the states within 0.1 eV of the edge, that vertical distance falls to zero.", "The magnetic cell is twice as large as the crystal's primitive cell. That folds the bands, so the next band can be the same one, brought from another wavevector.", "With a gap under 0.1 eV the masses are unsure, since a slight error in the levels could close it, or change a light mass greatly.", "The remaining notes are on the crystal's structure and ground state.", "The crystal's relaxation began in space group P-31c with 18 atoms in the primitive cell, and didn't keep that symmetry.", "The ground state's band edges weren't searched for again with spin–orbit coupling, so its gap with that may be too wide.", "Without a U, the gap in r²SCAN of a compound with moments on an open d shell can be several times too narrow."]}, "run_times": {"this_property": ["r²SCAN single point with band energies, 7 runs (36 atoms, 300 k-points, spin-polarised): from 90 s (bands at 1 k-point) to 4.6 min (bands at 320 k-points) on 16 vCPUs, summing to 21 min.", "BoltzTraP2, band interpolation and Boltzmann transport (36 atoms, 16 bands, 548 irreducible k-points): 21 s on 4 vCPUs (AMD EPYC).", "Together these used 5.5 vCPU-hours."]}}